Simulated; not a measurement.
{"formula": "Cu2SnS2", "space_group": "Pm", "property": "Bader charges", "method": {"name": "r²SCAN, with Bader's analysis of the density", "program": "our DFT code", "known_error": "In our tests on over 100 crystals, our DFT code's and VASP's mean charges of an element differed by 0.01 e in the median, and by about 0.3 e at most, in perchlorates, where our DFT code's match a calculation with all the electrons."}, "notes": ["A Bader charge is not an oxidation state: in a salt it's usually smaller, and in an alloy it also counts how the atoms share the space.", "Our own script averages the atoms' charges, and gives any maximum of the density on a bond between two like atoms of a non-metal or metalloid to those atoms.", "The values leave out spin–orbit coupling.", "The remaining notes are on the crystal's structure and ground state.", "r²SCAN puts Cu's and Ag's filled d levels too high, so such a compound's gap is typically 0.6 to 1.1 eV too narrow, and can close."], "values": {"mean_charges_e": {"Cu": 0.46, "Sn": 0.99, "S": -0.96}, "mean_basin_volumes_Å3": {"Cu": 13.9, "Sn": 25.0, "S": 23.3}}, "structure": {"cell": {"a": 4.289, "b": 3.869, "c": 6.351, "beta": 109.23}, "sites": [["Cu", "1a", 0, 0, 0], ["Cu", "1b", 0.359, 0.5, 0.9006], ["Sn", "1a", 0.6546, 0, 0.4091], ["S", "1a", 0.4754, 0, 0.7646], ["S", "1b", 0.2089, 0.5, 0.2111]], "relaxed_in": "r²SCAN", "starting_structure": "a calculated one from the Alexandria database"}, "ground_state": {"method": "r²SCAN", "program": "our DFT code", "energy_above_hull_meV_per_atom": 108, "magnetic_order": "none"}, "run_times": {"this_property": ["Our DFT code, r²SCAN single point with Bader charges (5 atoms, 400 k-points): 25 s on 4 vCPUs (AMD EPYC)."]}}